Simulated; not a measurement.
{"formula": "CsCmPo2", "space_group": "R-3m", "property": "refractive index and optical absorption", "method": {"name": "r²SCAN+rVV10 by independent particles, moved to HSE06's gap, without excitons, local fields, phonons or spin–orbit coupling", "program": "dft", "known_error": "In our test on PbTe, whose gap spin–orbit coupling nearly closes, this method falsely made it a solar cell of 28% efficiency."}, "notes": ["In a magnet one shift for all transitions is crude, and those within an ion's own shell, which colour many such crystals, are missing. With Cm and Po, spin–orbit coupling could lower the edge by anything from almost nothing to about 1.2 eV, and no value from this spectrum is corrected for that. If p, d or f levels of Cm and Po form a band edge, spin–orbit coupling mixes them, which can brighten a weak or forbidden transition, though not one that parity forbids, and can shrink the spread between polarisations. r²SCAN+rVV10 misplaces the f levels of Cm, so the transitions from or to them are unreliable.", "Spin–orbit coupling, which is left out, may change the gap and this spectrum.", "The onsets share the error of HSE06's gap. We have no test on such magnets, and in our tests on four magnetic dioxides of actinides HSE06 missed the measured gap by 0.3 eV on average.", "The remaining notes are on the crystal's structure and ground state.", "Nearly all the compounds of Cm and Po from which the hull is built are copies of like elements' compounds, so a missing competing phase is likelier than usual.", "The ground state's two gaps alone don't show whether spin–orbit coupling has inverted the bands.", "Without spin–orbit coupling, the gap in r²SCAN+rVV10 of a compound of Pb, Bi or Po can be far wider than the real one, as it is in PbTe and Bi₂Te₃.", "With spin–orbit coupling a gap in r²SCAN+rVV10 is usually too narrow, unless the bands are inverted, so it needn't be nearer the real one than the gap without.", "r²SCAN+rVV10 can choose the wrong magnetic order, or give one to a crystal that really has none."], "caution": "Some of these results are doubtful; see the notes after them.", "structure": {"cell": {"a": 4.678, "c": 27.12}, "sites": [["Cs", "3a", 0, 0, 0], ["Cm", "3b", 0, 0, 0.5], ["Po", "6c", 0, 0, 0.2323]], "relaxed_in": "r²SCAN+rVV10", "starting_structure": "a guess, made by putting other elements into another crystal's structure, with its cell estimated from like compounds, by learned potentials and a fit to DFT's volumes"}, "values": {"refractive_index_at_long_wavelengths": 2.69, "electronic_permittivity": 7.22, "refractive_index_at_589_nm": 3.25, "refractive_index_at_589_nm_by_polarisation": {"across c": 3.42, "along c": 2.91}, "birefringence_at_long_wavelengths": 0.204, "birefringence_at_589_nm": 0.557, "abbe_number": null, "onset_of_direct_absorption_at_1_per_μm_eV": 1.89, "onset_above_band_gap_eV": 0.17, "onset_of_direct_absorption_at_10_per_μm_eV": 2.49, "direct_absorption_at_589_nm_per_μm": 3.6, "efficiency_of_an_ideal_solar_cell_0.5_μm_thick_by_direct_absorption_percent": 22.4}, "ground_state": {"method": "r²SCAN+rVV10", "program": "dft", "energy_above_hull_meV_per_atom": 0, "magnetic_order": "antiferromagnetic"}, "notes_on_the_results": {"notes": ["Spin–orbit coupling takes much of r²SCAN+rVV10's gap, so this spectrum, which lacks it, may be far from the real one.", "Every transition is moved up by 0.28 eV, which makes the least direct gap 1.84 eV, as in HSE06. The band gap in HSE06 is 1.72 eV, and without phonons nothing is absorbed between the two.", "The transition across r²SCAN+rVV10's least direct gap is weak: its Kane energy 2|p|²/m is 0.81 eV, as a mean over polarisations (1.2 across c and 0.00 along c). The first transition at that point whose mean Kane energy is 1 eV or more lies 0.63 eV higher.", "Some polarisation reaches 1 per μm at 1.84 eV, and at 2.43 eV all of them do, a spread of 0.59 eV. By axis, it is first reached at 1.87 eV across c and 2.43 eV along c.", "Up to 9 eV, the mean ε₂, smoothed by 0.1 eV, has peaks of 10 at 3.0 eV and 9.0 at 5.1 eV.", "Light of 589 nm lies above the direct gap, so the index there is the real part of a complex one, which we haven't tested and which can change fast with the wavelength. The mean index rises by 0.7990 from 656 to 486 nm, for an Abbe number of 2.8, which doesn't count, since the crystal absorbs at or near those wavelengths.", "Sunlight (AM1.5G) offers 22.0 mA/cm² above the band gap of 1.72 eV, of which a film 500 nm thick on a mirror, with no reflection at its front, absorbs 17.2 by direct transitions. With only the radiative loss of a perfect absorber with that gap, a film's efficiency would be 22.4%.", "The order of its spins splits polarisations that the given structure makes alike, so the spread of the onsets is unsure, and the birefringence may owe something to that order."]}, "run_times": {"this_property": ["HSE06 single point with band energies (8 atoms, 25 k-points, bands at 5 k-points, spin-polarised): 3.5 min on 16 vCPUs (AMD EPYC).", "PBEsol+U single point (8 atoms, 9 k-points, spin-polarised): 6 s on 4 vCPUs (AMD EPYC).", "HSE06 single point (8 atoms, 25 k-points, spin-polarised): 2.2 min on 16 vCPUs (AMD EPYC).", "r²SCAN+rVV10 single point with independent-particle optics, 2 runs (8 atoms, 128 k-points, spin-polarised): 30 s (1 k-point for the optics, 43 empty bands) and 21 min (81 empty bands, k·p interpolation between the k-points) on 16 vCPUs.", "Together these used 7.3 vCPU-hours."]}}